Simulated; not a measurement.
{"formula": "Ga2Ti2O7", "space_group": "P2_1/c", "property": "lattice thermal conductivity", "of": {"temperature_K": 600}, "method": {"name": "the phonons' Boltzmann equation by relaxation times, with three-phonon and isotope scattering, and wave-like tunnelling between branches, on forces from r²SCAN", "program": "The DFT code and phono3py 4.13, with our own scripts for the force constants", "known_error": "In our tests near 300 K, some in PBEsol, crystals that were too anharmonic for this method or had imaginary modes came out at 0.3 to 4 times the measured value."}, "notes": ["The crystal is taken as perfectly ordered, and any mixing of its elements on one kind of site, as in a solid solution, would usually lower the conductivity, and greatly if their masses differ widely.", "An element's sites are numbered in the order in which the structure lists them.", "Wavevectors q are in the reciprocal axes of the conventional cell.", "The remaining notes are on the crystal's structure and ground state.", "In a wide-gap oxide of Ti, V, Nb, Ta, Mo or W, the gap in r²SCAN is typically 0 to 15% below the measured edge of absorption, by our tests."], "caution": "Some of these results are doubtful; see the notes after them.", "values": {"conductivity_W_per_m_K": null}, "structure": {"cell": {"a": 5.208, "b": 9.813, "c": 5.453, "beta": 98.59}, "sites": [["Ga", "4e", 0.3328, 0.187, 0.6557], ["Ti", "4e", 0.1673, 0.6167, 0.3273], ["O", "2a", 0, 0, 0], ["O", "4e", 0.0962, 0.2239, 0.3457], ["O", "4e", 0.3093, 0.001, 0.647], ["O", "4e", 0.431, 0.7172, 0.5244]], "relaxed_in": "r²SCAN", "starting_structure": "a calculated one from the Alexandria database"}, "ground_state": {"method": "r²SCAN", "program": "dft", "energy_above_hull_meV_per_atom": 97, "magnetic_order": "none"}, "notes_on_the_results": {"notes": ["The conductivity isn't settled, since the fitted force constants give imaginary phonons, among them one of 16i cm⁻¹ at q = (0, 1/2, 0) (in the Brillouin zone of P2_1/c), with 41% of its kinetic energy on Ti, 34% on O (13% on O3) and 25% on Ga, so the crystal may be unstable at 0 K in this method, though the error from the fit or the k-points can be as large in a soft mode.", "With the imaginary modes simply left out, phono3py gives 2.4 W/(m K) at 600 K, as a mean over directions, with principal values from 2.2 to 2.7. That is by relaxation times and tunnelling, and without four-phonon scattering. It may be far off, and counts as no value. In our test in DFT, five real crystals with modes of up to 110i cm⁻¹ came out at 0.3 to 1.9 times their measured conductivities.", "In its harmonic spectrum, by frozen waves, a mode at Γ or on the zone's boundary is too soft, beside the calculation's noise, to be sure of its frequency or that it's real."]}, "run_times": {"this_property": ["Drawing of randomly displaced supercells: 3 s on 4 vCPUs (AMD EPYC).", "r²SCAN single point, 66 runs: from 9 s (110 atoms, 2 k-points) to 37 s (110 atoms, 2×2×2 k-mesh) on 16 vCPUs (AMD EPYC), summing to 22 min.", "r²SCAN single point, 8 runs (66 atoms, 4 k-points): 19 to 25 s each on 4 vCPUs (AMD EPYC), summing to 2.9 min.", "r²SCAN DFPT permittivity and Born charges with their ground state (22 atoms, 40 k-points, further k-points of its own for the field's response): 18 s on 16 vCPUs (AMD EPYC).", "phono3py, harmonic phonons, after a fit of force constants to given forces (22 atoms, 315 q-points): 2.3 min on 16 vCPUs (Intel Xeon).", "phono3py, phonon Boltzmann transport by relaxation times with three-phonon scattering, after a fit of force constants to given forces (22 atoms, 315 q-points): 4.7 min on 16 vCPUs (Intel Xeon).", "Together these used 8.0 vCPU-hours."]}}